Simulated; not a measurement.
{"formula": "Nb3Br8", "space_group": "R-3m", "property": "the optical frequencies, with the atoms that move in each", "method": {"name": "lattice dynamics at Γ, starting from the crystal as relaxed in vdW-DF-cx", "program": "VASP 6.6.1", "run_in": "vdW-DF-cx", "as_run": ["VASP calculated the vibrations at Γ from displacements in vdW-DF-cx, for the relaxed crystal."], "in_general": "The harmonic frequencies at the zone centre of the primitive cell are calculated in the ground state's own method and magnetic order, for a metal or an insulator. They leave out the longitudinal shift, anharmonicity and the rest of the zone, so they can't show that a crystal is stable. Against 15 or more crystals' measurements, r²SCAN's and HSE06's highest frequency was typically 2 or 3% off, more if soft. Our DFT code gives the force constants, or VASP the forces on displaced atoms, from which our own scripts take them. The scripts impose the crystal's symmetry and the acoustic sum rule, and find the modes."}, "notes": ["VASP calculated the vibrations at Γ from displacements in vdW-DF-cx, for the relaxed crystal."], "values": {"lowest_optical_vibration_at_Γ_in_cm⁻¹": 20, "highest_vibration_at_Γ_without_the_longitudinal_shift_in_cm⁻¹": 308}, "structure": {"cell": {"a": 7.042, "c": 38.733}, "sites": [["Nb", "18h", 0.1352, 0.8648, 0.4158], ["Br", "6c", 0, 0, 0.2146], ["Br", "6c", 0, 0, 0.3649], ["Br", "18h", 0.1634, 0.8366, 0.9546], ["Br", "18h", 0.1666, 0.8334, 0.539]], "relaxed_in": "vdW-DF-cx", "starting_structure": "a measured one from the Crystallography Open Database"}, "notes_on_the_results": {"notes": ["Optical vibrations at Γ in cm⁻¹, each with the element that has the largest share of its kinetic energy: 20 (×2, 67% Br), 43 (68% Br), 71 (×2, 98% Br), 71 (×2, 99% Br), 84 (×2, 91% Br), 88 (72% Br), 90 (×2, 90% Br), 92 (72% Br), 117 (×2, 84% Br), 119 (97% Br), 121 (×2, 86% Br), 121 (98% Br), 123 (99% Br), 127 (100% Br), 133 (×2, 89% Br), 133 (×2, 90% Br), 140 (94% Br), 142 (100% Br), 143 (92% Br), 144 (100% Br), 145 (×2, 94% Br), 146 (×2, 93% Br), 160 (×2, 89% Br), 161 (×2, 86% Br), 168 (96% Br), 169 (96% Br), 180 (×2, 96% Br), 180 (×2, 97% Br), 193 (85% Br), 199 (88% Br), 204 (×2, 64% Nb), 204 (×2, 63% Nb), 218 (71% Nb), 218 (72% Nb), 250 (×2, 78% Nb), 251 (×2, 77% Nb), 275 (80% Nb), 276 (82% Nb), 281 (×2, 68% Nb), 282 (×2, 68% Nb), 301 (60% Nb), 308 (60% Nb). In a polar crystal these are the transverse frequencies.", "Each element's frequency in cm⁻¹, if one of its atoms moved in every primitive cell, all in step, with the other atoms held, as a root mean square over sites and directions: Nb 221 and Br 149. The root mean square of all the frequencies at Γ, with the three acoustic ones as zero, is 172 cm⁻¹."]}, "run_times": {"this_calculation": ["VASP, vdW-DF-cx forces in one displaced cell for Γ phonons, 16 runs (22 atoms, 196 k-points): 15 to 54 min each on 16 vCPUs, summing to 6.5 h."]}}